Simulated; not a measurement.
{"material": "amorphous Y₁O₁.₀₉N₀.₂₇ on monolayer WSe₂", "family": "amorphous insulators on monolayer channels", "design": {"channel": "WSe2", "host": "Y", "guest": null, "share": 0.4, "nitrogen": 0.2}, "what": "one periodic stack of amorphous Y₁O₁.₀₉N₀.₂₇ and monolayer WSe₂, with two interfaces", "formula": "W12Y50H8N14O58Se24", "method": "A stack is periodic, with one perfect trigonal prismatic sheet of 12 formula units between the two faces of a film of the insulator. The film was melted and quenched alone by the learned potential PET-MAD, with every mass set to 25 u, and four hydrogens on each face, which extra anions balance (two H₂O in an oxide). Restraints kept it within 21 Å, the anions apart, and each hydrogen on an anion near its face. That potential, with D3's dispersion, laid the sheet on the film and set the stack's height. Then r²SCAN+rVV10 relaxed its atoms for up to about eight steps at Γ, and r²SCAN at one other k-point lined up the sheet and the film's middle by the potentials at their atoms. The insulator's edges are medians over 6 cells of the glass alone, which PET-MAD quenched and r²SCAN relaxed. They are from PBE0 with 1/ε∞ of exact exchange, in one snapshot of PET-MAD's zero-point and 300 K vibrations. The sheet is cut from the 2H crystal, as r²SCAN+rVV10 relaxes that. Its edges are the free sheet's in HSE06, each moved as spin–orbit coupling moves r²SCAN's. The code is our DFT code, but for the crystal, the spin–orbit shifts and the glass's ε∞, which are VASP's.", "check_against_measurements": {"summary": "This method failed its check, against 20 barriers for holes by photoemission on MoS₂ and WS₂ of one or more layers. A change of insulator was 1.31 eV off (root mean square), where 0.5 was allowed and predicting no change gives 1.28. The values were 1.0 eV off, and the worst, one each of TiO₂ and ZnO, 2.5 eV. Three changes of channel on silica were 0.95 eV off, against 0.57. Six conduction edges by internal photoemission were from 0.4 eV too low to 1.4 eV too high. These figures are from before hydrogen was tethered to the anions in the melt. The channel's gap, which the barrier for electrons subtracts, is unchecked, as are the density, the permittivity and the bonds.", "properties": {}}, "caveats": ["The barriers rest on the dipoles of the film's faces, which the potential and the assumed amount of hydrogen set, and the standard errors leave that out. The potential feels no long-range field, and nothing keeps a film unpolarised. So a stack's barriers are for the film's middle, between faces whose own can differ by 2 eV. An insulator that is grown on a sheet may meet it quite differently, and its screening of the sheet's gap isn't included.", "A stack has a gap if r²SCAN gives it over 0.3 eV at its one k-point. The others are averaged in, and the mean is unsound if they are the majority.", "By our own rule, a cell is partly crystallised if its cations' strongest Bragg peak is over half a perfect crystal's. Glassy ones have 0.15 to 0.4 of it, and some lie between.", "The hybrid's gaps of these glasses can miss those of real films by about 2 eV either way. Silica's is 9.9 eV against a measured 8.9 (Afanas'ev and Stesmans, 2000).", "The quick quench leaves defects in some films, such as molecules of water, or silicon with under four anions."], "this_stack": {"electron_barrier_ev": 2.622, "hole_barrier_ev": -0.585, "r2scan_gap_at_one_k_point_ev": 0.462}, "mean_of_all_stacks": {"electron_barrier_ev": 2.386, "hole_barrier_ev": -0.349, "percent_with_a_gap": 56.25}, "partly_crystallised": false, "strongest_bragg_peak_of_the_cations": 0.428, "closest_pair_across_without_hydrogen": {"atoms": "Se–O", "angstrom": 2.83}, "hydrogens_on_no_anion": 0, "oxygens_with_two_or_more_hydrogens": 0, "quench_ps": 15.0, "structure_from_learned_potential": {"lattice_angstrom": [[11.424, 0.0, 0.0], [-5.712, 9.894, 0.0], [0.0, 0.0, 27.037]], "sites_fractional": [["W", 0.1453, 0.6492, 0.0584], ["Se", 0.8166, 0.3188, 0.9965], ["Se", 0.8131, 0.3177, 0.1202], ["W", 0.3156, 0.988, 0.0572], ["Se", 0.9819, 0.6514, 0.9962], ["Se", 0.981, 0.6518, 0.1199], ["W", 0.1496, 0.152, 0.0586], ["Se", 0.8159, 0.8177, 0.995], ["Se", 0.8144, 0.8173, 0.119], ["W", 0.3159, 0.4852, 0.058], ["Se", 0.9838, 0.1525, 0.9976], ["Se", 0.9813, 0.1497, 0.1202], ["W", 0.4845, 0.8176, 0.0566], ["Se", 0.1454, 0.4818, 0.9987], ["Se", 0.1494, 0.4851, 0.1203], ["W", 0.4823, 0.3198, 0.0565], ["Se", 0.1476, 0.9855, 0.9969], ["Se", 0.1491, 0.9849, 0.1194], ["W", 0.6484, 0.6519, 0.0566], ["Se", 0.3135, 0.3178, 0.9959], ["Se", 0.3172, 0.3197, 0.1194], ["W", 0.8166, 0.9836, 0.057], ["Se", 0.4807, 0.6499, 0.9949], ["Se", 0.4831, 0.6525, 0.1189], ["W", 0.649, 0.1526, 0.0571], ["Se", 0.314, 0.8174, 0.9977], ["Se", 0.3156, 0.8185, 0.1176], ["W", 0.8154, 0.4854, 0.0579], ["Se", 0.4826, 0.1524, 0.9949], ["Se", 0.482, 0.1548, 0.1178], ["W", 0.9813, 0.8178, 0.0577], ["Se", 0.6504, 0.4855, 0.9953], ["Se", 0.6476, 0.486, 0.1185], ["W", 0.9807, 0.3172, 0.0594], ["Se", 0.6504, 0.986, 0.9953], ["Se", 0.6515, 0.9853, 0.1171], ["O", 0.4611, 0.9134, 0.7205], ["Y", 0.1164, 0.1851, 0.8847], ["Y", 0.0937, 0.1531, 0.4087], ["O", 0.1113, 0.7728, 0.7336], ["O", 0.0161, 0.9702, 0.8775], ["Y", 0.7002, 0.3273, 0.7705], ["O", 0.5777, 0.1658, 0.8248], ["O", 0.4269, 0.1178, 0.5134], ["N", 0.29, 0.6426, 0.6608], ["O", 0.0917, 0.4106, 0.7533], ["Y", 0.9027, 0.2482, 0.5744], ["O", 0.9552, 0.9493, 0.6736], ["Y", 0.4881, 0.4524, 0.4342], ["O", 0.6912, 0.4492, 0.3054], ["O", 0.843, 0.3688, 0.4299], ["Y", 0.1161, 0.9202, 0.8136], ["Y", 0.2044, 0.2802, 0.5293], ["O", 0.5306, 0.2843, 0.3932], ["O", 0.8195, 0.0276, 0.5795], ["Y", 0.8077, 0.8623, 0.8533], ["Y", 0.6427, 0.106, 0.674], ["Y", 0.8086, 0.514, 0.4736], ["O", 0.1603, 0.9895, 0.3953], ["N", 0.7945, 0.7269, 0.5405], ["Y", 0.3389, 0.0049, 0.2501], ["Y", 0.1583, 0.7842, 0.4129], ["O", 0.5402, 0.7992, 0.3707], ["Y", 0.0381, 0.3146, 0.3111], ["N", 0.7528, 0.9842, 0.8093], ["Y", 0.6215, 0.5866, 0.7721], ["Y", 0.4992, 0.734, 0.6957], ["Y", 0.419, 0.2081, 0.8424], ["O", 0.8508, 0.3118, 0.2938], ["Y", 0.0672, 0.4651, 0.4476], ["O", 0.092, 0.2875, 0.61], ["O", 0.0219, 0.704, 0.3469], ["Y", 0.8045, 0.1395, 0.4567], ["Y", 0.754, 0.4475, 0.6494], ["N", 0.1925, 0.5202, 0.2929], ["Y", 0.4545, 0.2944, 0.3192], ["O", 0.5902, 0.4168, 0.4985], ["O", 0.6577, 0.9285, 0.4799], ["Y", 0.5607, 0.9807, 0.7979], ["Y", 0.6877, 0.1432, 0.2478], ["O", 0.2777, 0.0363, 0.658], ["Y", 0.3278, 0.6572, 0.5799], ["N", 0.2809, 0.0038, 0.879], ["Y", 0.1297, 0.1207, 0.6417], ["Y", 0.7785, 0.8379, 0.6181], ["O", 0.702, 0.1007, 0.3851], ["O", 0.532, 0.6426, 0.4722], ["O", 0.4397, 0.4653, 0.3539], ["O", 0.8365, 0.5302, 0.7318], ["O", 0.0187, 0.2857, 0.4979], ["O", 0.885, 0.0011, 0.4271], ["O", 0.0702, 0.1827, 0.8084], ["O", 0.6768, 0.9889, 0.2892], ["Y", 0.3903, 0.2053, 0.7123], ["Y", 0.3697, 0.1213, 0.4401], ["O", 0.3124, 0.8456, 0.3046], ["O", 0.8388, 0.464, 0.5535], ["Y", 0.754, 0.798, 0.4709], ["Y", 0.0778, 0.9544, 0.3148], ["O", 0.2862, 0.1037, 0.7803], ["Y", 0.6078, 0.2713, 0.5518], ["N", 0.5412, 0.1523, 0.2975], ["Y", 0.2565, 0.3511, 0.7771], ["O", 0.5818, 0.408, 0.6037], ["O", 0.5182, 0.06, 0.6028], ["Y", 0.1272, 0.6726, 0.2833], ["Y", 0.7223, 0.2872, 0.3601], ["Y", 0.4257, 0.6177, 0.8494], ["O", 0.3207, 0.3391, 0.8574], ["O", 0.7431, 0.6261, 0.4211], ["N", 0.2117, 0.559, 0.8846], ["O", 0.7493, 0.1681, 0.7456], ["O", 0.6004, 0.2704, 0.6957], ["O", 0.8983, 0.8334, 0.7842], ["O", 0.2717, 0.1316, 0.2886], ["O", 0.3833, 0.9315, 0.4172], ["N", 0.2523, 0.2881, 0.6974], ["O", 0.4414, 0.8176, 0.8517], ["O", 0.8822, 0.4039, 0.8157], ["Y", 0.778, 0.9564, 0.3489], ["Y", 0.0351, 0.5701, 0.7766], ["O", 0.4996, 0.0025, 0.2055], ["O", 0.1884, 0.1024, 0.5668], ["O", 0.254, 0.6337, 0.4119], ["N", 0.1143, 0.845, 0.2446], ["Y", 0.5655, 0.5548, 0.5552], ["O", 0.1115, 0.7291, 0.8332], ["Y", 0.3571, 0.5997, 0.3467], ["O", 0.3407, 0.4846, 0.5512], ["Y", 0.9161, 0.7457, 0.7085], ["O", 0.634, 0.6589, 0.8491], ["O", 0.7219, 0.1735, 0.524], ["N", 0.2839, 0.2649, 0.4533], ["O", 0.688, 0.9409, 0.6716], ["Y", 0.973, 0.6855, 0.5623], ["O", 0.5193, 0.3636, 0.7773], ["O", 0.8036, 0.2882, 0.6341], ["O", 0.1838, 0.7843, 0.5964], ["Y", 0.2628, 0.8291, 0.679], ["O", 0.9559, 0.238, 0.888], ["N", 0.6959, 0.7215, 0.7053], ["Y", 0.4524, 0.786, 0.453], ["O", 0.5515, 0.7388, 0.5969], ["Y", 0.6064, 0.9592, 0.5564], ["O", 0.0101, 0.1051, 0.3295], ["Y", 0.8156, 0.9486, 0.7334], ["Y", 0.8085, 0.639, 0.3472], ["O", 0.4, 0.8191, 0.5269], ["N", 0.4248, 0.5853, 0.7694], ["Y", 0.3088, 0.9987, 0.5762], ["O", 0.8831, 0.6686, 0.6345], ["N", 0.838, 0.8176, 0.3109], ["N", 0.0357, 0.6498, 0.4739], ["Y", 0.2652, 0.7934, 0.8861], ["Y", 0.9064, 0.2261, 0.8058], ["Y", 0.1661, 0.4211, 0.6766], ["Y", 0.4999, 0.9623, 0.3456], ["O", 0.0583, 0.3247, 0.3897], ["H", 0.486, 0.9294, 0.1843], ["H", 0.802, 0.8074, 0.2756], ["H", 0.7293, 0.4238, 0.2785], ["H", 0.0532, 0.8378, 0.2159], ["H", 0.2119, 0.5095, 0.9159], ["H", 0.9126, 0.2655, 0.912], ["H", 0.2266, 0.9978, 0.9099], ["H", 0.1139, 0.5014, 0.8733]]}, "structure_after_r2scan": {"lattice_angstrom": [[11.424, 0.0, 0.0], [-5.712, 9.894, 0.0], [0.0, 0.0, 27.037]], "sites_fractional": [["W", 0.1084, 0.6097, 0.0602], ["Se", 0.7763, 0.2766, 0.9981], ["Se", 0.7745, 0.2755, 0.1217], ["W", 0.2771, 0.9469, 0.0596], ["Se", 0.9435, 0.6097, 0.9975], ["Se", 0.9425, 0.6109, 0.1217], ["W", 0.1092, 0.1095, 0.0587], ["Se", 0.7779, 0.7764, 0.9962], ["Se", 0.7759, 0.7763, 0.1203], ["W", 0.2755, 0.4445, 0.0589], ["Se", 0.9435, 0.1112, 0.9972], ["Se", 0.9425, 0.1077, 0.121], ["W", 0.4446, 0.777, 0.0586], ["Se", 0.1058, 0.4425, 0.9986], ["Se", 0.11, 0.4434, 0.1219], ["W", 0.4433, 0.2775, 0.0578], ["Se", 0.1102, 0.9433, 0.997], ["Se", 0.1096, 0.9448, 0.121], ["W", 0.6096, 0.6103, 0.0581], ["Se", 0.275, 0.2773, 0.9966], ["Se", 0.2767, 0.2772, 0.1201], ["W", 0.7777, 0.9427, 0.058], ["Se", 0.4428, 0.6103, 0.9965], ["Se", 0.4435, 0.6104, 0.1205], ["W", 0.6081, 0.1096, 0.0593], ["Se", 0.2751, 0.7777, 0.999], ["Se", 0.2785, 0.7789, 0.1211], ["W", 0.7766, 0.444, 0.0595], ["Se", 0.443, 0.11, 0.9964], ["Se", 0.443, 0.1145, 0.1207], ["W", 0.9439, 0.7771, 0.0591], ["Se", 0.6117, 0.4441, 0.9965], ["Se", 0.6084, 0.4439, 0.1202], ["W", 0.9426, 0.2758, 0.0602], ["Se", 0.6102, 0.9444, 0.9965], ["Se", 0.6128, 0.9428, 0.1192], ["O", 0.4725, 0.9258, 0.72], ["Y", 0.1327, 0.1925, 0.8812], ["Y", 0.1008, 0.1673, 0.4079], ["O", 0.1229, 0.79, 0.7351], ["O", 0.0276, 0.976, 0.8775], ["Y", 0.7148, 0.3403, 0.769], ["O", 0.59, 0.1792, 0.8241], ["O", 0.4361, 0.1254, 0.5114], ["N", 0.2973, 0.6514, 0.6614], ["O", 0.102, 0.4198, 0.7527], ["Y", 0.9131, 0.2555, 0.5739], ["O", 0.9671, 0.9597, 0.6724], ["Y", 0.497, 0.4634, 0.4329], ["O", 0.6988, 0.458, 0.3045], ["O", 0.8487, 0.3828, 0.4308], ["Y", 0.1288, 0.9272, 0.8088], ["Y", 0.2144, 0.2903, 0.5289], ["O", 0.5366, 0.2927, 0.3919], ["O", 0.8286, 0.0358, 0.5791], ["Y", 0.8216, 0.8723, 0.8511], ["Y", 0.6561, 0.1171, 0.6735], ["Y", 0.8189, 0.5325, 0.4744], ["O", 0.1671, 0.0008, 0.3929], ["N", 0.8038, 0.7326, 0.5369], ["Y", 0.3479, 0.0123, 0.25], ["Y", 0.166, 0.7938, 0.412], ["O", 0.5493, 0.8131, 0.3702], ["Y", 0.0437, 0.3269, 0.3105], ["N", 0.7686, 0.9974, 0.8088], ["Y", 0.6306, 0.5981, 0.772], ["Y", 0.5074, 0.7444, 0.6968], ["Y", 0.431, 0.2211, 0.8396], ["O", 0.8568, 0.3267, 0.2933], ["Y", 0.0738, 0.4765, 0.4474], ["O", 0.105, 0.2957, 0.6073], ["O", 0.0264, 0.7084, 0.3471], ["Y", 0.8137, 0.1509, 0.456], ["Y", 0.7689, 0.4562, 0.6462], ["N", 0.1999, 0.532, 0.293], ["Y", 0.4629, 0.3063, 0.3179], ["O", 0.5992, 0.4269, 0.4969], ["O", 0.665, 0.9396, 0.4787], ["Y", 0.577, 0.9963, 0.7967], ["Y", 0.6949, 0.1583, 0.2488], ["O", 0.2918, 0.0499, 0.6572], ["Y", 0.3414, 0.6667, 0.5803], ["N", 0.2911, 0.0242, 0.8823], ["Y", 0.1426, 0.1306, 0.6405], ["Y", 0.7873, 0.846, 0.6179], ["O", 0.7107, 0.1145, 0.3843], ["O", 0.539, 0.6532, 0.4706], ["O", 0.4493, 0.4778, 0.3522], ["O", 0.8557, 0.5397, 0.7293], ["O", 0.0283, 0.296, 0.4967], ["O", 0.8917, 0.0125, 0.4252], ["O", 0.0842, 0.1924, 0.8065], ["O", 0.6825, 0.0008, 0.2882], ["Y", 0.4056, 0.2214, 0.7101], ["Y", 0.3741, 0.1316, 0.4392], ["O", 0.321, 0.8562, 0.3045], ["O", 0.8479, 0.4742, 0.5552], ["Y", 0.7606, 0.8084, 0.4689], ["Y", 0.0877, 0.9703, 0.3139], ["O", 0.2999, 0.1139, 0.7783], ["Y", 0.616, 0.2801, 0.549], ["N", 0.5474, 0.1622, 0.2971], ["Y", 0.2689, 0.3666, 0.7749], ["O", 0.5914, 0.4146, 0.6022], ["O", 0.5335, 0.0752, 0.6018], ["Y", 0.1343, 0.6831, 0.2842], ["Y", 0.7302, 0.3015, 0.3617], ["Y", 0.4394, 0.6324, 0.8495], ["O", 0.3345, 0.3547, 0.8565], ["O", 0.7507, 0.6364, 0.4196], ["N", 0.2337, 0.5838, 0.8947], ["O", 0.7597, 0.1785, 0.7463], ["O", 0.6157, 0.2832, 0.6942], ["O", 0.913, 0.8456, 0.783], ["O", 0.2828, 0.1416, 0.286], ["O", 0.3894, 0.9419, 0.4168], ["N", 0.2649, 0.3036, 0.6957], ["O", 0.4564, 0.8349, 0.8513], ["O", 0.8967, 0.4166, 0.8155], ["Y", 0.7842, 0.9678, 0.3481], ["Y", 0.0492, 0.5814, 0.7753], ["O", 0.5081, 0.0015, 0.2045], ["O", 0.2015, 0.1127, 0.5659], ["O", 0.2607, 0.644, 0.411], ["N", 0.1236, 0.854, 0.243], ["Y", 0.5761, 0.5635, 0.554], ["O", 0.1311, 0.742, 0.8333], ["Y", 0.3664, 0.6122, 0.346], ["O", 0.3523, 0.4947, 0.5505], ["Y", 0.9244, 0.7537, 0.707], ["O", 0.6447, 0.6707, 0.8495], ["O", 0.7334, 0.1841, 0.5239], ["N", 0.2921, 0.2772, 0.4518], ["O", 0.6983, 0.9499, 0.6713], ["Y", 0.9854, 0.6979, 0.5617], ["O", 0.5314, 0.3748, 0.7758], ["O", 0.8282, 0.2998, 0.637], ["O", 0.1932, 0.7972, 0.5974], ["Y", 0.2734, 0.8423, 0.6792], ["O", 0.982, 0.2569, 0.889], ["N", 0.7079, 0.7333, 0.7062], ["Y", 0.4585, 0.7964, 0.4532], ["O", 0.5628, 0.7486, 0.5957], ["Y", 0.6171, 0.9694, 0.5558], ["O", 0.0209, 0.1205, 0.328], ["Y", 0.8291, 0.9603, 0.7323], ["Y", 0.8147, 0.6498, 0.3456], ["O", 0.4098, 0.8301, 0.5278], ["N", 0.4373, 0.5997, 0.7707], ["Y", 0.322, 0.0089, 0.5755], ["O", 0.8882, 0.6797, 0.6327], ["N", 0.849, 0.8319, 0.3102], ["N", 0.047, 0.6627, 0.4745], ["Y", 0.2842, 0.8149, 0.8858], ["Y", 0.9204, 0.2379, 0.8054], ["Y", 0.1691, 0.4282, 0.6744], ["Y", 0.5076, 0.9749, 0.3467], ["O", 0.0553, 0.3321, 0.3892], ["H", 0.5071, 0.9174, 0.2096], ["H", 0.8097, 0.8212, 0.2754], ["H", 0.744, 0.4295, 0.2812], ["H", 0.0578, 0.8474, 0.2162], ["H", 0.2446, 0.5239, 0.92], ["H", 0.9424, 0.2985, 0.9085], ["H", 0.205, 0.9953, 0.9026], ["H", 0.1355, 0.525, 0.8838]]}, "definitions": "The barrier for holes is the channel's valence edge less the insulator's, and that for electrons is the insulator's conduction edge less the channel's. By our own rule, the glass's valence edge passes over one filled level for every 20 anions, which in oxides usually puts it 0.2 to 0.7 eV under the highest, and with nitrogen can put it further. Its conduction edge passes over up to as many empty levels that are spread over fewer than ten atoms.", "run_times": ["r²SCAN and HSE06 on the channel in our DFT code, 2 runs (3 to 12 atoms): 24 to 45 s each on 16 vCPUs (AMD EPYC, Intel Xeon).", "melt, quench and vibrations of the glass with PET-MAD, 6 runs (97 atoms): 2,168 to 2,797 s each on 4 vCPUs (AMD EPYC).", "r²SCAN relaxation of the glass in our DFT code, 6 runs (97 atoms): 116 to 589 s each on 16 vCPUs (AMD EPYC, Intel Xeon).", "levels of the glass in our DFT code, once with HSE06 and twice with dielectric-dependent PBE0, 6 runs (97 atoms): 223 to 347 s each on 16 vCPUs (AMD EPYC).", "melt and quench of the film with PET-MAD, 16 runs (130 atoms): 1,766 to 2,475 s each on 4 vCPUs (AMD EPYC).", "relaxation of the sheet on the film with PET-MAD and D3, 16 runs (166 atoms): 445 to 884 s each on 4 vCPUs (AMD EPYC).", "r²SCAN+rVV10 relaxation of the stack in our DFT code, 16 runs (166 atoms): 114 to 439 s each on 16 vCPUs (AMD EPYC, Intel Xeon)."]}